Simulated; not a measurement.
{"formula": "Hf2Co2Al", "space_group": "Immm", "property": "electric field gradients and quadrupole couplings", "method": {"name": "r²SCAN", "program": "dft", "known_error": "In our tests on 74 crystals, none a known magnet or with a U, 83 quadrupole couplings lay typically 10% from the measured ones, but small ones can be far off, and in four salts with nearly degenerate d orbitals Fe's Mössbauer splittings were mostly 1.6 to 3 times too large."}, "notes": ["The gradients are for atoms at rest. Vzz is the tensor's principal value of largest size. A coupling is the size of eQVzz/h, for the isotope's tabulated quadrupole moment Q (Stone, IAEA, INDC(NDS)-0833, 2021).", "Spin–orbit coupling is left out, which can move the gradients at and beside Hf. In our tests it moved some heavy elements' by next to nothing, and Bi's in Bi₂Se₃ by over half.", "The gradients are those of the magnetic state, whose order, uneven filling of the orbitals or slight distortion can give a site a gradient or an asymmetry that the structure's symmetry forbids. Where it makes a site's atoms differ, the largest is given. An NQR line leaves out the hyperfine field of that order, which would split it.", "The remaining notes are on the crystal's structure and ground state.", "r²SCAN puts the magnetic metals Cr, Fe and Co too low in energy beside many of their compounds, so one that has been made can seem unstable, most of all where that element is among its competing phases."], "caution": "Some of these results are doubtful; see the notes after them.", "structure": {"cell": {"a": 4, "b": 5.192, "c": 7.449}, "sites": [["Hf", "4i", 0, 0, 0.2971], ["Co", "4g", 0, 0.2697, 0], ["Al", "2b", 0, 0.5, 0.5]], "relaxed_in": "r²SCAN", "starting_structure": "a calculated one from the Alexandria database"}, "values": {"sites": {"Hf": {"Vzz_1e21_V_per_m2": -4.33, "asymmetry": 0.26, "isotope": "177Hf", "quadrupole_coupling_size_MHz": 353, "highest_NQR_line_MHz": 75.1}, "Co": {"Vzz_1e21_V_per_m2": 4.66, "asymmetry": 0.18, "isotope": "59Co", "quadrupole_coupling_size_MHz": 47.3, "highest_NQR_line_MHz": 10.1}, "Al": {"Vzz_1e21_V_per_m2": 4.05, "asymmetry": 0.59, "Vzz_axis": "along c", "isotope": "27Al", "quadrupole_coupling_size_MHz": 14.3, "highest_NQR_line_MHz": 4.06}}}, "ground_state": {"method": "r²SCAN", "program": "dft", "energy_above_hull_meV_per_atom": 83, "magnetic_order": "antiferromagnetic", "kind_of_order_is_decided_in_this_method": false}, "notes_on_the_results": {"notes": ["By Löwdin's projections, Al's p orbital along the axis of Vzz holds 0.80 electrons, and the two across it 0.91 each on average. These counts move charge from anions to cations, so they compare only between sites with like neighbours, and to about 0.03 electron. In our tests an imbalance of under 0.2 electron followed the gradient poorly.", "At Hf and Co, a coarser mesh of k-points may change the gradient by up to a quarter, or by 0.04 × 10²¹ V/m² where it is small.", "The remaining notes are on the crystal's structure and ground state.", "The magnetic order is undecided, since the lowest states are too close to rank with confidence. DFT often gives a metal weak moments that the real one lacks, so this one's may not be real."]}, "run_times": {"this_property": ["r²SCAN single point with electric field gradients, 2 runs (5 atoms, spin-polarised): 84 s (2,592 k-points) and 2.8 min (5,120 k-points) on 16 vCPUs (AMD EPYC).", "r²SCAN single point (5 atoms, 1,152 k-points, spin-polarised): 3.1 min on 4 vCPUs (AMD EPYC).", "Together these used 80 vCPU-minutes."]}}